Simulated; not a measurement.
{"formula": "MgZn2S3", "space_group": "Cmc2_1", "property": "lattice thermal conductivity", "of": {"temperature_K": 300}, "method": {"name": "the phonons' Boltzmann equation with three-phonon, four-phonon and isotope scattering, and wave-like tunnelling between branches, on forces from r²SCAN", "program": "The DFT code, phono3py 4.13 and FourPhonon 1.3, with our own scripts for the force constants", "known_error": "In our test of r²SCAN near 300 K on 44 crystals that are bonded in three dimensions, it lay typically 13% above single crystals' measured values and 50% above polycrystals', and one in ten was off by a factor of 2."}, "notes": ["Mg and Zn are ordered here on sites with like surroundings, over which a real sample may mix them at random. The conductivity is the ordered model's. Scattering by disorder is left out, so the disordered alloy's may be several times lower, above all where it mixes unlike masses.", "The conductivity is a mean over directions, for the perfect lattice as it is at 0 K, whether or not that survives to this temperature.", "The force constants were fitted to the forces in 118 randomly displaced supercells, with Born charges found by perturbation theory with r²SCAN.", "The strongest bonds set the cubic forces' share, which says little of a loosely held atom.", "The carriers' medians are weighted by the heat that each mode carries, and that of the free path needn't be the product of the other two. These medians follow whichever modes still carry the heat, so more scattering can raise them.", "Branches are counted from the lowest at each wavevector.", "The phonons' mesh has 810 wavevectors, and a listed mode's share of the heat is that of all its equivalent wavevectors together. The modes nearest Γ also stand for the longer waves that the mesh misses, so their shares, and those of the lowest frequencies, depend on the mesh.", "Tunnelling between branches is in the conductivity, and is left out of the shares of the heat and of the medians.", "The grains' walls are taken to scatter every phonon. The values by axis within one grain have the bulk crystal's tunnelling.", "An element's sites are numbered in the order in which the structure lists them.", "Wavevectors q are in the reciprocal axes of the conventional cell.", "The remaining notes are on the crystal's structure and ground state.", "The gap in r²SCAN is typically 20 to 30% too narrow, by our tests."], "values": {"conductivity_W_per_m_K": 16, "conductivity_by_axis_W_per_m_K": {"a": 14, "b": 16, "c": 17}, "isotopically_pure_conductivity_W_per_m_K": 16, "conductivity_in_100_nm_grains_W_per_m_K": 5.7, "conductivity_by_axis_within_one_100_nm_grain_W_per_m_K": {"a": 5.0, "b": 5.5, "c": 6.5}, "frequency_below_which_heat_is_carried_in_100_nm_grains_cm-1": {"50%": 67, "90%": 143}, "percent_of_heat_by_the_lowest_three_branches_in_100_nm_grains": 64, "lattice_thermal_diffusivity_mm2_per_s": 8.7, "isochoric_heat_capacity_MJ_per_m3_K": 1.8, "heat_carriers": {"median_free_path_nm": 290, "median_speed_km_per_s": 2.7, "median_lifetime_ps": 97, "percent_of_heat_capacity_that_carries_half_the_heat": 0.64}, "frequency_below_which_heat_is_carried_cm-1": {"50%": 45, "90%": 101}, "percent_of_heat_by_frequency_cm-1": {"0 to 40": 42, "40 to 60": 31, "60 to 80": 14, "80 to 100": 4, "100 to 120": 3, "120 to 140": 2, "over 140": 5}, "percent_of_heat_by_branch": {"1": 32, "2": 30, "3": 23, "4": 2, "5": 1, "6": 1, "7 to 36": 11}, "modes_that_carry_the_most_heat": [{"branch": 3, "at": "q = (1/5, 1/9, 0)", "equivalent_wavevectors": 4, "frequency_cm-1": 45, "speed_km_per_s": 5.4, "lifetime_ps": 110, "percent_of_heat": 2.6}, {"branch": 3, "at": "q = (1/5, 1/9, 1/9)", "equivalent_wavevectors": 8, "frequency_cm-1": 55, "speed_km_per_s": 5.3, "lifetime_ps": 62, "percent_of_heat": 2.6}, {"branch": 3, "at": "q = (0, 1/9, 0)", "equivalent_wavevectors": 2, "frequency_cm-1": 31, "speed_km_per_s": 5.6, "lifetime_ps": 170, "percent_of_heat": 2.6}, {"branch": 3, "at": "q = (0, 0, 1/9)", "equivalent_wavevectors": 2, "frequency_cm-1": 36, "speed_km_per_s": 6.0, "lifetime_ps": 130, "percent_of_heat": 2.5}, {"branch": 3, "at": "q = (0, 1/9, 1/9)", "equivalent_wavevectors": 4, "frequency_cm-1": 45, "speed_km_per_s": 5.4, "lifetime_ps": 98, "percent_of_heat": 2.5}, {"branch": 3, "at": "q = (1/5, 0, 1/9)", "equivalent_wavevectors": 4, "frequency_cm-1": 45, "speed_km_per_s": 5.4, "lifetime_ps": 95, "percent_of_heat": 2.3}, {"branch": 3, "at": "q = (1/5, 0, 0)", "equivalent_wavevectors": 2, "frequency_cm-1": 32, "speed_km_per_s": 5.5, "lifetime_ps": 150, "percent_of_heat": 2.2}, {"branch": 1, "at": "q = (1/5, 1/9, 1/9)", "equivalent_wavevectors": 8, "frequency_cm-1": 27, "speed_km_per_s": 2.7, "lifetime_ps": 170, "percent_of_heat": 1.9}], "heat_capacity_weighted_anharmonic_linewidth_percent_of_frequency": 1.3, "cubic_forces_at_classical_thermal_displacements_percent_of_harmonic": 21, "four_phonon_percent_of_heat_carrying_phonons_scattering": 10, "tunnelling_percent_of_conductivity": 1}, "structure": {"cell": {"a": 11.644, "b": 6.723, "c": 6.317}, "sites": [["Mg", "4a", 0, 0.1704, 0], ["Zn", "8b", 0.1686, 0.3349, 0.4986], ["S", "4a", 0, 0.1779, 0.6125], ["S", "8b", 0.1726, 0.3394, 0.1278]], "relaxed_in": "r²SCAN", "starting_structure": "a calculated one from the Alexandria database"}, "ground_state": {"method": "r²SCAN", "program": "dft", "energy_above_hull_meV_per_atom": 17, "magnetic_order": "none"}, "notes_on_the_results": {"notes": ["The conductivity would be 11% higher without four-phonon scattering, and unchanged in the relaxation-time approximation.", "Our own correction for the longest sound waves, which phono3py's mesh samples poorly, gives 14% of the conductivity.", "By the fitted force constants, the lowest optical mode at Γ is 75 cm⁻¹, moving the atoms mostly along a, with 63% of its kinetic energy on Zn and 30% on S (18% on S2 and 11% on S1); and the lowest mode of the waves that double the cell, at q = (0, 0, 1/2), is 58 cm⁻¹, moving the atoms mostly along a, with 58% of its kinetic energy on Zn and 33% on S (22% on S2 and 12% on S1).", "A separate calculation of its harmonic spectrum, by frozen waves, found no imaginary mode at its own wavevectors."]}, "run_times": {"this_property": ["Drawing of randomly displaced supercells: 2 s on 4 vCPUs (AMD EPYC).", "r²SCAN single point, 102 runs: from 7 s (48 atoms, 6 k-points) to 29 s (60 atoms, 16 k-points) on 16 vCPUs (AMD EPYC), summing to 23 min.", "r²SCAN single point, 20 runs (36 atoms): from 12 s (2×2×2 k-mesh) to 26 s (9 k-points) on 4 vCPUs (AMD EPYC), summing to 6.5 min.", "r²SCAN DFPT permittivity and Born charges with their ground state (12 atoms, 36 k-points, further k-points of its own for the field's response): 20 s on 16 vCPUs (AMD EPYC).", "phono3py and FourPhonon, phonon Boltzmann transport with three-phonon scattering and randomly sampled four-phonon processes, after a fit of force constants to given forces (12 atoms, 810 three-phonon q-points): 3.4 min on 16 vCPUs (AMD EPYC).", "Together these used 7.4 vCPU-hours."]}}